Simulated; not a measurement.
{"material": "amorphous SiO₂/largely crystalline HfO₂ with an oxide layer of 50% Sm and 50% V", "family": "dipole layers between amorphous silica and largely crystalline hafnia", "design": {"dopant": "Sm", "codopant": "V", "share": 50}, "added_cations_1e14_per_cm2": {"Sm": 3.63, "V": 3.63}, "method": "Learned potentials made this structure. NEP89 quenched the two films, and PET-MAD relaxed them, and then, with every mass set to 25 u, melted the middle of the stack at 5000 K, held it at 3200 K for 4.5 ps, cooled it to 1400 K in 9 ps and then to 100 K, and relaxed it. r²SCAN in our DFT code at 500 eV (PAW, Γ point, dipole correction) then relaxed it for up to 12 steps, towards 0.12 eV/Å. Atoms tagged 0 stayed where the potentials put them, and those tagged 2 moved as one body. The undoped stacks' and crystalline oxides' values were calculated beforehand in our DFT code, with the same PAW files. A threshold shift is the vacuum step of a blank, which is the same stack with a layer of HfO₂, less this stack's. The learned potential is poor for open 4f shells, so it melted Y in place of Sm, and only the DFT relaxation tells the two apart. There Sm is trivalent, with its 4f electrons held in the core, so their levels are left out of the gap.", "check_against_measurements": "This method missed its check: for six elements, differences between mean shifts were 0.32 V off, where 0.25 was allowed and predicting no change gives 0.44. That supports a large change's direction, and not its size. The other quantities are unchecked. No measured shift was compared for Sm. No measured shift was compared for V.", "limits": "There is no silicon channel, gate metal or fixed charge, and the layer was put at the interface by hand. The potentials have no explicit long-range electrostatics. PET-MAD's energies favour large dipoles more than r²SCAN's do, so it probably exaggerates differences between layers. The slab's free faces can set its gap. The melt's height is fixed by an assumed volume for each oxide, which the added thickness mostly repeats.", "note": "This is one small glass. Its step scatters from glass to glass by 0.6 to 1.2 V, depending on the layer, so only the mean of many is a prediction. A state's shares are as our DFT code divides it among the atoms, and another division would give other shares.", "caution": "Some of these results are doubtful; see the notes after them.", "zero_of_the_shifts": "The blank only adds HfO₂ to HfO₂, which should shift nothing, yet its vacuum step lies 0.26 ± 0.05 V from that of the stack with no layer, for an unknown cause. So the zero of these shifts is unsure by about that much, and those from the blank were mostly more negative than the measured ones. This layer's mean shift is negative from the blank and positive from the stack with no layer, so the calculation doesn't show which way it moves a threshold.", "threshold_shift_of_all_cells_V": {"mean": -0.241, "standard_error": 0.066, "cells": 127, "mean_from_the_stack_with_no_layer": 0.026}, "r2SCAN": {"vacuum_step_hafnia_less_silica_eV": -0.97, "slab_gap_eV": 1.35, "highest_filled_state_shares": {"O": 0.96, "Si": 0.0, "Hf": 0.04, "Sm": 0.0, "V": 0.0}, "lowest_empty_state_shares": {"O": 0.26, "Si": 0.01, "Hf": 0.02, "Sm": 0.0, "V": 0.71}, "threshold_shift_V": -0.936, "largest_force_left_eV_per_angstrom": 0.098, "dopants": {"Sm": {"effective_coordination_number": 5.36, "oxygen_bond_angstrom": 2.32, "share_of_its_oxygens_on_Si": 0.62, "share_of_its_oxygens_on_Hf": 0.38}, "V": {"effective_coordination_number": 3.9, "oxygen_bond_angstrom": 1.729, "share_of_its_oxygens_on_Si": 0.24, "share_of_its_oxygens_on_Hf": 0.71}}, "Si_O_Si_bridges": 38, "oxygens_on_one_Si": 20, "O_O_bonds": 0}, "structure_from_the_learned_potentials": {"cell_angstrom": [10.5, 10.5, 30.0], "elements": "O O O O O Si O Si O O O O Si O Si O Si O Si O O O O Si O Si Si Si O Si O O O Si O Si Si O Si Si O O Si O O Si O Si O O O O O O O Si Si O O O O Si O O O O O O Si O O Si O Hf O O O O Hf Hf O O Hf O O Hf O O Hf O Hf O O O O O Hf O Hf O O O O O O O Hf O O O Hf Hf Hf O O Hf O Hf Hf O O O Hf Hf Hf O O O O O O Hf Hf Hf O O Hf O O O O O O Hf O O Sm O Sm O O O O O O V V Sm O V O O O V Sm O O O", "tags": "000101110101011001100000000101101110000000101101110011000101111110111101122221211211221121212222121122221221211221121212221111222112111211111212111111111111111111111111", "positions_angstrom": [[1.98, 3.914, 8.097], [7.871, 2.614, 8.214], [5.545, 5.747, 6.718], [5.47, 8.215, 10.622], [4.013, 0.08, 6.138], [1.459, 2.799, 16.067], [3.902, 6.286, 9.59], [1.554, 1.088, 12.373], [9.98, 6.447, 5.337], [7.414, 1.038, 17.433], [4.756, 4.007, 8.486], [6.775, 1.276, 11.888], [0.583, 4.335, 8.826], [7.178, 9.928, 9.826], [4.284, 7.005, 13.525], [0.914, 9.46, 9.076], [7.845, 2.907, 6.599], [0.285, 0.478, 13.098], [2.268, 10.15, 9.607], [8.814, 4.104, 6.078], [8.344, 1.584, 5.764], [6.611, 7.559, 8.396], [1.002, 4.284, 5.683], [5.262, 9.753, 6.754], [1.362, 9.98, 6.562], [8.335, 0.04, 6.286], [10.143, 5.045, 6.177], [6.599, 2.51, 17.266], [5.351, 8.254, 6.131], [3.281, 5.057, 15.533], [7.025, 3.945, 12.721], [2.798, 0.661, 8.39], [7.896, 6.322, 11.892], [7.776, 0.215, 11.127], [7.971, 2.079, 14.174], [9.176, 7.733, 5.975], [5.084, 4.227, 6.917], [10.095, 8.07, 7.272], [2.203, 3.553, 6.508], [0.196, 9.522, 7.627], [6.27, 3.27, 6.349], [4.989, 9.603, 8.342], [6.742, 2.345, 13.124], [9.394, 0.018, 7.541], [8.839, 1.264, 10.43], [4.608, 4.816, 9.868], [2.123, 1.965, 6.204], [3.972, 7.585, 10.554], [8.172, 9.573, 12.242], [6.069, 5.15, 10.5], [6.756, 10.362, 6.626], [8.835, 9.25, 5.357], [3.074, 8.817, 10.07], [1.576, 3.79, 17.355], [10.26, 2.956, 8.999], [2.582, 0.539, 6.791], [6.294, 7.138, 6.848], [2.849, 1.23, 13.336], [7.734, 7.048, 6.167], [9.798, 4.405, 12.821], [8.349, 3.92, 10.471], [7.383, 4.867, 11.378], [5.272, 2.198, 16.464], [1.336, 2.707, 11.985], [1.992, 0.483, 10.945], [10.331, 5.324, 7.779], [3.825, 3.91, 10.902], [0.726, 5.032, 10.281], [8.779, 2.643, 9.555], [2.632, 3.578, 15.106], [3.7, 4.014, 6.1], [6.114, 8.845, 9.284], [5.59, 9.97, 15.453], [1.753, 7.408, 23.136], [5.25, 0.725, 24.663], [0.002, 1.038, 22.837], [5.249, 3.532, 24.601], [6.142, 3.302, 18.64], [8.753, 2.158, 23.131], [7.692, 7.8, 13.212], [2.946, 9.905, 19.475], [1.75, 0.725, 24.658], [7.242, 7.433, 19.422], [8.522, 0.71, 20.891], [5.254, 8.785, 24.609], [5.253, 7.409, 23.14], [3.262, 7.891, 14.411], [2.813, 6.877, 18.514], [3.503, 10.074, 24.235], [0.076, 9.595, 19.465], [0.004, 10.076, 24.233], [0.488, 8.378, 14.68], [3.502, 1.039, 22.843], [8.753, 5.973, 24.661], [5.248, 5.971, 24.663], [7.006, 8.817, 22.658], [4.689, 4.658, 18.633], [0.002, 6.291, 22.841], [1.204, 10.209, 17.704], [2.069, 6.102, 15.898], [1.751, 5.972, 24.656], [3.502, 6.292, 22.841], [1.749, 3.532, 24.596], [7.002, 6.293, 22.848], [0.204, 4.563, 19.26], [3.496, 3.562, 22.646], [10.5, 4.821, 24.225], [7.885, 5.603, 19.502], [0.002, 8.812, 22.655], [0.734, 7.869, 17.073], [1.525, 3.075, 19.388], [3.498, 4.822, 24.227], [5.251, 2.158, 23.134], [1.546, 7.713, 20.973], [9.762, 5.579, 16.814], [7.004, 10.075, 24.239], [0.613, 1.393, 18.64], [1.751, 2.157, 23.127], [6.783, 9.586, 16.865], [1.755, 8.783, 24.604], [8.751, 3.534, 24.6], [10.497, 3.563, 22.642], [9.346, 7.62, 16.112], [1.154, 5.951, 17.957], [6.84, 10.153, 21.025], [7.525, 9.64, 19.157], [7.0, 3.566, 22.648], [7.002, 1.043, 22.849], [8.754, 8.784, 24.613], [8.842, 2.627, 19.091], [5.404, 6.392, 19.201], [7.0, 4.823, 24.232], [9.056, 0.714, 18.965], [4.115, 8.118, 19.308], [5.698, 8.337, 20.663], [8.757, 0.726, 24.66], [8.82, 4.409, 18.368], [2.05, 1.796, 20.946], [8.698, 7.852, 20.956], [7.813, 7.742, 17.425], [9.911, 10.276, 16.886], [3.511, 8.816, 22.653], [2.537, 9.423, 16.293], [8.753, 7.411, 23.141], [2.025, 1.315, 16.378], [1.828, 5.122, 12.842], [3.485, 3.386, 12.847], [10.498, 2.728, 15.381], [8.872, 4.224, 14.814], [5.807, 7.482, 13.613], [8.643, 6.55, 14.555], [5.249, 2.33, 13.713], [3.019, 4.357, 19.581], [5.257, 8.826, 17.945], [4.111, 5.467, 14.164], [0.707, 4.362, 11.94], [1.895, 8.037, 15.507], [9.458, 0.524, 14.708], [5.158, 0.817, 20.82], [10.495, 8.133, 20.443], [10.349, 7.018, 19.195], [7.717, 3.618, 16.684], [3.672, 7.057, 12.05], [3.456, 0.915, 20.247], [4.104, 0.922, 15.221], [3.5, 1.878, 18.933], [8.195, 9.081, 15.132], [4.298, 4.964, 16.745]]}, "structure_after_r2SCAN": {"cell_angstrom": [10.5, 10.5, 30.0], "elements": "O O O O O Si O Si O O O O Si O Si O Si O Si O O O O Si O Si Si Si O Si O O O Si O Si Si O Si Si O O Si O O Si O Si O O O O O O O Si Si O O O O Si O O O O O O Si O O Si O Hf O O O O Hf Hf O O Hf O O Hf O O Hf O Hf O O O O O Hf O Hf O O O O O O O Hf O O O Hf Hf Hf O O Hf O Hf Hf O O O Hf Hf Hf O O O O O O Hf Hf Hf O O Hf O O O O O O Hf O O Sm O Sm O O O O O O V V Sm O V O O O V Sm O O O", "tags": "000101110101011001100000000101101110000000101101110011000101111110111101122221211211221121212222121122221221211221121212221111222112111211111212111111111111111111111111", "positions_angstrom": [[1.98, 3.914, 8.097], [7.871, 2.614, 8.214], [5.545, 5.747, 6.718], [5.466, 8.235, 10.628], [4.013, 0.08, 6.138], [1.291, 2.884, 16.057], [3.884, 6.364, 9.533], [1.448, 1.183, 12.287], [9.98, 6.447, 5.337], [7.253, 1.15, 17.436], [4.756, 4.007, 8.486], [6.704, 1.299, 11.814], [0.583, 4.335, 8.826], [7.19, 9.926, 9.803], [4.2, 7.059, 13.548], [0.914, 9.46, 9.076], [7.845, 2.907, 6.599], [0.159, 0.532, 12.921], [2.252, 10.179, 9.609], [8.814, 4.104, 6.078], [8.344, 1.584, 5.764], [6.611, 7.559, 8.396], [1.002, 4.284, 5.683], [5.262, 9.753, 6.754], [1.362, 9.98, 6.562], [8.335, 0.04, 6.286], [10.143, 5.045, 6.177], [6.419, 2.612, 17.281], [5.351, 8.254, 6.131], [3.152, 5.133, 15.572], [6.903, 3.959, 12.665], [2.798, 0.661, 8.39], [7.79, 6.351, 11.902], [7.744, 0.246, 11.1], [7.852, 2.115, 14.131], [9.176, 7.733, 5.975], [5.084, 4.227, 6.917], [10.095, 8.07, 7.272], [2.203, 3.553, 6.508], [0.196, 9.522, 7.627], [6.27, 3.27, 6.349], [4.989, 9.603, 8.342], [6.65, 2.349, 13.064], [9.394, 0.018, 7.541], [8.815, 1.3, 10.432], [4.539, 4.871, 9.824], [2.123, 1.965, 6.204], [3.959, 7.618, 10.558], [8.119, 9.631, 12.249], [5.989, 5.176, 10.488], [6.756, 10.362, 6.626], [8.835, 9.25, 5.357], [3.064, 8.882, 10.152], [1.344, 3.858, 17.357], [10.26, 2.956, 8.999], [2.582, 0.539, 6.791], [6.294, 7.138, 6.848], [2.7, 1.308, 13.297], [7.734, 7.048, 6.167], [9.67, 4.495, 12.733], [8.296, 3.962, 10.438], [7.312, 4.896, 11.349], [5.122, 2.305, 16.433], [1.223, 2.813, 11.944], [1.953, 0.602, 10.875], [10.331, 5.324, 7.779], [3.664, 4.006, 10.811], [0.708, 5.086, 10.252], [8.768, 2.674, 9.553], [2.498, 3.661, 15.148], [3.7, 4.014, 6.1], [6.114, 8.846, 9.279], [5.464, 9.961, 15.47], [1.568, 7.559, 23.059], [5.066, 0.876, 24.587], [-0.182, 1.19, 22.76], [5.065, 3.683, 24.525], [5.934, 3.358, 18.67], [8.569, 2.309, 23.054], [7.6, 7.859, 13.203], [2.757, 10.016, 19.377], [1.566, 0.876, 24.582], [7.018, 7.538, 19.393], [8.322, 0.87, 20.829], [5.069, 8.936, 24.533], [5.069, 7.56, 23.064], [3.15, 7.984, 14.367], [2.654, 6.972, 18.499], [3.319, 10.225, 24.158], [-0.09, 9.726, 19.475], [-0.18, 10.227, 24.156], [0.403, 8.555, 14.66], [3.317, 1.191, 22.767], [8.568, 6.124, 24.584], [5.063, 6.123, 24.587], [6.822, 8.968, 22.582], [4.491, 4.733, 18.708], [-0.182, 6.443, 22.765], [1.053, 10.278, 17.699], [1.951, 6.204, 15.884], [1.566, 6.123, 24.58], [3.317, 6.443, 22.764], [1.564, 3.684, 24.52], [6.817, 6.444, 22.772], [0.021, 4.75, 19.273], [3.311, 3.713, 22.57], [10.315, 4.972, 24.149], [7.659, 5.711, 19.466], [-0.183, 8.964, 22.579], [0.627, 7.956, 17.031], [1.243, 3.188, 19.375], [3.314, 4.973, 24.151], [5.066, 2.309, 23.058], [1.373, 7.834, 20.904], [9.608, 5.69, 16.802], [6.819, 10.226, 24.163], [0.452, 1.461, 18.584], [1.566, 2.308, 23.051], [6.671, 9.656, 16.869], [1.571, 8.934, 24.528], [8.566, 3.685, 24.523], [10.313, 3.714, 22.566], [9.214, 7.732, 16.145], [1.006, 6.057, 17.952], [6.645, 10.3, 20.964], [7.362, 9.741, 19.129], [6.816, 3.717, 22.572], [6.818, 1.194, 22.773], [8.569, 8.936, 24.536], [8.781, 2.756, 19.035], [5.18, 6.468, 19.283], [6.816, 4.974, 24.156], [8.898, 0.821, 18.923], [3.93, 8.22, 19.306], [5.499, 8.476, 20.653], [8.572, 0.877, 24.584], [8.657, 4.552, 18.358], [1.841, 1.884, 20.887], [8.515, 7.958, 20.893], [7.655, 7.806, 17.408], [9.715, 10.252, 16.923], [3.326, 8.967, 22.577], [2.451, 9.488, 16.317], [8.569, 7.562, 23.064], [1.787, 1.366, 16.343], [1.706, 5.23, 12.862], [3.434, 3.486, 12.83], [10.359, 2.833, 15.322], [8.693, 4.332, 14.783], [5.729, 7.517, 13.655], [8.592, 6.682, 14.525], [5.172, 2.289, 13.664], [2.766, 4.433, 19.554], [5.16, 8.836, 17.968], [4.018, 5.542, 14.226], [0.613, 4.468, 11.923], [1.786, 8.135, 15.492], [9.387, 0.552, 14.647], [4.953, 0.946, 20.728], [10.309, 8.249, 20.403], [10.161, 7.176, 19.11], [7.524, 3.732, 16.714], [3.674, 7.03, 12.037], [3.252, 1.033, 20.176], [3.932, 0.935, 15.217], [3.29, 1.998, 18.868], [8.047, 9.134, 15.115], [4.132, 5.034, 16.814]]}, "notes_on_the_results": {"known_limit": "Where our DFT code holds a lanthanide's 4f shell in the core, it uses pslibrary's PAW files with an added f projector. That projector was set by agreement with VASP, so a repeat in VASP isn't wholly independent. "}, "run_times": ["melt and quench of 2 cells with the learned potential PET-MAD, 64 runs (168 atoms): 2,203 to 5,305 s each on 4 vCPUs (AMD EPYC, Intel Xeon).", "r²SCAN relaxation in our DFT code, 128 runs (168 atoms): 153 to 782 s each on 16 vCPUs (AMD EPYC, Intel Xeon).", "HSE06 single point in our DFT code, 4 runs (168 atoms): 536 to 917 s each on 16 vCPUs (AMD EPYC)."]}